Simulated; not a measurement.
{"reaction": "[MoO₂(OH)₂(H₂O)] + C₂H₂O₄ ⇌ [MoO₂(C₂O₄)(H₂O)₂] + H₂O", "what": "Exchange of hydroxide, oxide or water for C₂H₂O₄, to give Mo(VI) with 1 × oxalate, at a net charge of 0", "ligand": {"name": "oxalate", "as_a_neutral_molecule": "C₂H₂O₄", "SMILES_without_its_movable_protons,_and_with_its_donors_numbered": "[O-:1]C(=[O:2])C([O-:3])=[O:4]"}, "about": "An equilibrium in water at 25 °C and infinite dilution, of the sort that decides what wet etches, cleans and polishes dissolve and keep in solution. A complex here has one central atom, and is given in its lowest form found, with whatever number of bound waters that has. Ions and ligands are crossed to fill series, so many of these species would really precipitate, polymerise or react further, or form too slowly to be seen, and none of that is considered.", "series": ["Exchange of hydroxide, oxide or water for C₂H₂O₄, to give M(VI) with 1 × oxalate, at a net charge of 0", "Exchange of hydroxide, oxide or water for L, with a charge of 0, to give Mo(VI) with 1 × L, at a net charge of 0", "Exchange of hydroxide, oxide or water for C₂H₂O₄, to give Mo(VI) with n × oxalate, at a net charge of 0", "Exchange of hydroxide, oxide or water for C₂H₂O₄, to give Mo(VI) with 1 × oxalate, at a net charge of q"], "method": {"solvent": "There are two models of the water, both inside a continuum. The fuller one gives each solute 12 explicit outer waters, beyond any that are bound to its centre. The other has no outer waters. The continuum has no hydrogen bonds, and hydrates small or highly charged ions too weakly, so without outer waters a reaction that neutralises charge is often too favourable by many powers of ten.", "structures": "The learned potential OrbMol-v2, with a cheap continuum and corrections from DFT, searched the number of bound waters, the donors, the protons' places, the shape and the conformation. The lowest forms were then relaxed in B3LYP-D4 by PySCF, in C-PCM water with SMD's radii, with def2-SVP on H to F, def2-TZVP on heavier atoms (less the main groups' f functions), and diffuse functions on N, chalcogens and halogens. They were ranked by their free energy in ωB97M-V, the main method, less 8 kJ/mol for each bound water, which is our estimate of its gain from outer waters. The lowest was given outer waters, as were any close second and any likely form with one or two more bound waters, which may last only among outer ones. The lowest of those was then taken, by that method and the potential's vibrations, or by DFT's own where those were in doubt. It's used in every method. The model with no outer waters uses the form from which that cluster was begun, which needn't be its own lowest. Except under its clusters, a species is described below as it is with no outer waters.", "outer_waters": "The learned potential searched about 250 arrangements of the outer waters on that form, and B3LYP-D4 relaxed the whole of the likeliest cluster in which the solute keeps its protons and ligands. Its vibrations are from one-sided differences of DFT's forces, less the potential's estimate of their anharmonic error. A solute X has the chemical potential of X(H₂O)₁₂, less that of (H₂O)₁₂ at a twelfth of the liquid's concentration. One minimum so stands for the liquid's many arrangements. Bound waters may come off as it relaxes, which leaves more than 12 outer ones, and those further ones are subtracted at water's own chemical potential. The solute's conformation isn't searched again among the waters, so it may keep an inner hydrogen bond that they would really open. A free ligand, or an ion with only water's ligands, usually has the mean of two or three independent searches. Any CCSD(T) value with outer waters is ωB97M-V's, plus what CCSD(T) changes in the reaction without them, in which each proton is for this counted as H₃O⁺ less H₂O. There is none if a species has another form among the waters.", "free_energies": "All methods share the terms for nuclear motion: a rigid rotor with B3LYP-D4's unscaled harmonic vibrations, from differences of its forces, with Grimme's free-rotor entropy for modes under about 100 cm⁻¹. Small imaginary wavenumbers, which waters' nearly free turns often give, count as real. The terms include the spin's multiplicity and the symmetry number, which for a complex and its clusters is that of its donors on the nearest ideal polyhedron, halved if it's chiral and its ligand isn't. A linear complex has the whole molecule's, if that is larger. Other forms, conformers and orbital degeneracy aren't counted. Solutes are at 1 mol/L, and water is the pure liquid.", "stand_ins": "So it searched again, with a closed-shell element standing in for the centre, for the outer waters of [MoO₂(OH)₂(H₂O)], and for the outer waters of [MoO₂(C₂O₄)(H₂O)₂]. DFT relaxed both results with the real element, and the second was taken if it was clearly lower or a new form.", "energies": "Final energies are single points by PySCF, in the def2-TZVPD basis with density fitting, in SMD's continuum of water at 25 °C, with SMD18's radii for Br and I and at least 2 Å for each metal. Elements past Kr have def2's scalar-relativistic core potentials, and there is no other relativity, no spin–orbit coupling and no counterpoise correction. The second continuum is C-PCM, with 1.2 times the van der Waals radii (1.32 Å for H, and at least 2.4 Å for metals) and no surface tensions. The values in a vacuum are on the same structures. There most ions with two or more negative charges don't bind their last electrons, which only the basis holds in. CCSD(T) is a composite estimate of its basis limit in a vacuum, with ωB97M-V's solvation energy added: Hartree–Fock in quadruple zeta, MP2's correlation extrapolated from triple and quadruple zeta (both by PySCF), and Psi4's DLPNO-CCSD(T) less its local MP2 in triple zeta, with its normal cut-offs, but for a tight one on pairs and looser ones on triples. The bases are jun-cc-pV(n+d)Z for H, B to F and Al to Cl, cc-pwCVnZ for the d block, and aug-cc-pwCVnZ less its highest diffuse shell for the heavier p block, with core potentials from Cu on. The d block's outer cores and the heavier p block's d shells are correlated, and other cores are frozen. On 14 small reactions of ours, the local approximation was 0.014 eV (0.6% of their mean size) from canonical CCSD(T) on average, and at most 0.04 eV (3%), and bound every complex a little too weakly. The local approximation can err more for a metal's oxo ions than for other species. On seven such reactions it was within 0.04 eV of canonical CCSD(T) for four, and off by 1.0, 2.2 and 2.3 powers of ten for the rest, the last being for HMnO₄'s pKa with no outer waters, which it puts at −2.0 against the canonical −4.3 (about 50% off).", "water": "With outer waters, a water molecule's chemical potential is the step from (H₂O)₁₂ to (H₂O)₁₃, by the means of about 16 searches of each. Without them, it's that of one molecule in the continuum, at 55.34 mol/L.", "properties": "Charges, spins and Wiberg's bond orders are of ωB97M-V's orbitals in SMD, in intrinsic atomic orbitals that are built on the free atoms' Hartree–Fock orbitals. The frontier levels are that calculation's too, where the lowest empty one is often a diffuse state, and the dipole is about the centre of mass.", "tests": "Of 464 species that were searched again with twice the starts, 13 came out over 14 kJ/mol lower with outer waters, which is 2.5 powers of ten in a constant, and 13 as much higher. The largest fall was 25 kJ/mol. Of 925 searches of outer waters on ions that had several, 1 ended over 25 kJ/mol above their middle one, or the lower of two. Such a stray is left out, but wouldn't be noticed in a complex with a ligand, which nearly always has only one. In 189 reactions with no outer waters, ωB97M-V/def2-QZVPPD was 2.9 kJ/mol from the main method on average (4.2% of their free energies' mean size). In 189 reactions with no outer waters, ωB97M-V by Psi4 was 0.9 kJ/mol from the main method on average (1.3% of their free energies' mean size).", "runs": "The runs below include those on rival forms, whose warnings needn't apply to the forms that are used."}, "results": [{"model": "with 12 outer waters", "equation": "[MoO₂(OH)₂(H₂O)] + C₂H₂O₄ ⇌ [MoO₂(C₂O₄)(H₂O)₂] + H₂O", "known_error": "We found too few measured constants of this sort to check it. As a rough guide, this is the check of our binding constants. Against 553 binding constants that were measured, or follow from measured constants, ωB97M-V's values with 12 outer waters were 2.5 powers of ten off on average (50% of their mean size), with a mean error of +1.8.", "scatter": "Independent searches of one solute's outer waters scatter by about 6 kJ/mol, which here is a standard deviation of about 1.4 in the value.", "log₁₀ K of exchange": {"ωB97M-V": 5.1, "PBE0-D3(BJ)": 4.8, "r²SCAN-D4": 4.7}}, {"model": "with no outer waters", "equation": "[MoO₂(OH)₂(H₂O)] + C₂H₂O₄ ⇌ [MoO₂(C₂O₄)(H₂O)₂] + H₂O", "known_error": "We found too few measured constants of this sort to check it. As a rough guide, this is the check of our binding constants. Against 553 binding constants that were measured, or follow from measured constants, ωB97M-V's values with no outer waters were 9.3 powers of ten off on average (185% of their mean size), with a mean error of +9.3.", "log₁₀ K of exchange": {"ωB97M-V": 1.4, "PBE0-D3(BJ)": 0.5, "r²SCAN-D4": 1.1, "LC-ωPBE-D3(BJ)": 1.8}, "in_another_continuum": {"ωB97M-V in C-PCM": 0.1}}], "free_energy's_parts_kJ_per_mol": {"ωB97M-V energy in a vacuum": 42.7, "ωB97M-V SMD solvation": -71.5, "B3LYP-D4 nuclear motion, with spin and symmetry": 20.7, "total with no outer waters": -8.1, "ωB97M-V change to the model with outer waters": -20.7, "total with 12 outer waters": -28.9}, "species": [{"species": "[MoO₂(OH)₂(H₂O)]", "spin": "singlet", "coordination_number": 5, "shape": "distorted trigonal bipyramidal", "opposite_each_other": ["H₂O and O"], "bonds_to_the_centre": [{"donor": "O", "B3LYP-D4_lengths_Å": [1.7, 1.703], "ωB97M-V_bond_orders": [1.75, 1.68]}, {"donor": "OH", "B3LYP-D4_lengths_Å": [1.896, 1.897], "ωB97M-V_bond_orders": [0.8, 0.8]}, {"donor": "H₂O", "B3LYP-D4_lengths_Å": [2.483], "ωB97M-V_bond_orders": [0.14]}], "ωB97M-V_charges_e": {"Mo": 1.93, "O, on average": -0.63, "OH, on average": -0.39, "H₂O": 0.1}, "most_positive_proton": {"on": "O", "ωB97M-V_charge_e": 0.43, "B3LYP-D4_bond_length_Å": 0.971}, "ωB97M-V_levels_eV": {"highest filled": -11.196, "lowest empty": 0.038}, "ωB97M-V_dipole_D": 10.47, "ωB97M-V_SMD_solvation_energy_kJ_per_mol": -120.3, "CCSD_T1_diagnostic": 0.0241, "B3LYP-D4_zero_point_energy_kJ_per_mol": 149.5, "symmetry_number": 1, "searched": {"relaxations by the learned potential": 264, "constitutions ranked by DFT": 19, "forms that DFT began to relax": 7}, "other_forms": [{"form": "[MoO₂(OH)₂]", "spin": "singlet", "shape": "tetrahedral", "donors": {"O": 2, "OH": 2}, "free_energy_above_it_with_no_outer_waters_kJ_per_mol": {"ωB97M-V": -6.1, "PBE0-D3(BJ)": -9.2, "r²SCAN-D4": -2.3, "LC-ωPBE-D3(BJ)": -9.4}}, {"form": "[MoO₂(OH)₂(H₂O)₂]", "spin": "singlet", "shape": "octahedral", "donors": {"O": 2, "OH": 2, "H₂O": 2}, "free_energy_above_it_with_no_outer_waters_kJ_per_mol": {"ωB97M-V": 10.7, "PBE0-D3(BJ)": 14.3, "r²SCAN-D4": 7.0, "LC-ωPBE-D3(BJ)": 12.9}}], "forms_compared_with_outer_waters": {"about": "Each is from its own search, and as DFT left it. Their free energies are by ωB97M-V and the learned potential's vibrations, and are unsure by about 10 kJ/mol. ", "forms": [{"form": "[MoO₂(OH)₂(H₂O)]", "spin": "singlet", "shape": "trigonal bipyramidal", "donors": {"O": 2, "OH": 2, "H₂O": 1}, "free_energy_kJ_per_mol": 0}, {"form": "[MoO₂(OH)₂(H₂O)₂]", "spin": "singlet", "shape": "octahedral", "donors": {"O": 2, "OH": 2, "H₂O": 2}, "free_energy_kJ_per_mol": 9}]}, "its_clusters_with_outer_waters": [{"hydrogen_bonds_given_to_the_outer_waters": 4, "hydrogen_bonds_taken_from_them": 5, "ωB97M-V_charge_on_them_e": 0.09, "B3LYP-D4_bonds_to_the_centre_Å": {"O": [1.704, 1.709], "OH": [1.871, 1.904], "H₂O": [2.471]}, "ωB97M-V_chemical_potential_less_that_with_no_outer_waters_kJ_per_mol": 11.8}, {"hydrogen_bonds_given_to_the_outer_waters": 4, "hydrogen_bonds_taken_from_them": 5, "ωB97M-V_charge_on_them_e": 0.13, "B3LYP-D4_bonds_to_the_centre_Å": {"O": [1.706, 1.715], "OH": [1.875, 1.879], "H₂O": [2.465]}, "ωB97M-V_chemical_potential_less_that_with_no_outer_waters_kJ_per_mol": 10.9}]}, {"species": "C₂H₂O₄", "spin": "singlet", "the_ligands'_movable_protons_are_on": {"carboxyl O": 2}, "most_positive_proton": {"on": "O", "ωB97M-V_charge_e": 0.444, "B3LYP-D4_bond_length_Å": 0.978}, "ωB97M-V_most_negative_donor's_charge_e": -0.55, "ωB97M-V_levels_eV": {"highest filled": -10.83, "lowest empty": 0.26}, "ωB97M-V_dipole_D": 4.28, "ωB97M-V_SMD_solvation_energy_kJ_per_mol": -45.9, "CCSD_T1_diagnostic": 0.0162, "B3LYP-D4_zero_point_energy_kJ_per_mol": 126.8, "symmetry_number": 1, "searched": {"relaxations by the learned potential": 176, "constitutions ranked by DFT": 1, "forms that DFT began to relax": 4}, "its_clusters_with_outer_waters": [{"hydrogen_bonds_given_to_the_outer_waters": 2, "hydrogen_bonds_taken_from_them": 3, "ωB97M-V_charge_on_them_e": 0.19, "ωB97M-V_chemical_potential_less_that_with_no_outer_waters_kJ_per_mol": -1.9}, {"hydrogen_bonds_given_to_the_outer_waters": 2, "hydrogen_bonds_taken_from_them": 2, "ωB97M-V_charge_on_them_e": 0.16, "ωB97M-V_chemical_potential_less_that_with_no_outer_waters_kJ_per_mol": -6.9}, {"hydrogen_bonds_given_to_the_outer_waters": 2, "hydrogen_bonds_taken_from_them": 4, "ωB97M-V_charge_on_them_e": 0.23, "ωB97M-V_chemical_potential_less_that_with_no_outer_waters_kJ_per_mol": -8.8}]}, {"species": "[MoO₂(C₂O₄)(H₂O)₂]", "spin": "singlet", "coordination_number": 6, "shape": "distorted octahedral", "opposite_each_other": ["H₂O and O", "H₂O and carboxyl O of C₂O₄", "O and carboxyl O of C₂O₄"], "bonds_to_the_centre": [{"donor": "carboxyl O of C₂O₄", "B3LYP-D4_lengths_Å": [1.998, 2.127], "ωB97M-V_bond_orders": [0.57, 0.37]}, {"donor": "O", "B3LYP-D4_lengths_Å": [1.687, 1.698], "ωB97M-V_bond_orders": [1.85, 1.81]}, {"donor": "H₂O", "B3LYP-D4_lengths_Å": [2.129, 2.296], "ωB97M-V_bond_orders": [0.35, 0.21]}], "ωB97M-V_charges_e": {"Mo": 1.89, "C₂O₄": -1.25, "H₂O, on average": 0.2, "O, on average": -0.52}, "most_positive_proton": {"on": "O", "ωB97M-V_charge_e": 0.463, "B3LYP-D4_bond_length_Å": 0.975}, "ωB97M-V_levels_eV": {"highest filled": -10.414, "lowest empty": -0.909}, "ωB97M-V_dipole_D": 17.68, "ωB97M-V_SMD_solvation_energy_kJ_per_mol": -206.9, "CCSD_T1_diagnostic": 0.0225, "B3LYP-D4_zero_point_energy_kJ_per_mol": 217.8, "symmetry_number": 0.5, "searched": {"relaxations by the learned potential": 660, "constitutions ranked by DFT": 85, "forms that DFT began to relax": 12}, "other_forms": [{"form": "[MoO₂(C₂HO₄)(OH)(H₂O)]", "spin": "singlet", "shape": "octahedral", "donors": {"carboxyl O of C₂HO₄": 2, "O": 2, "H₂O": 1, "OH": 1}, "the_ligands'_movable_protons_are_on": {"carboxyl O": 1}, "free_energy_above_it_with_no_outer_waters_kJ_per_mol": {"ωB97M-V": -8.0, "PBE0-D3(BJ)": -8.6, "r²SCAN-D4": -9.4, "LC-ωPBE-D3(BJ)": -7.3}}, {"form": "[MoO₂(C₂HO₄)(OH)(H₂O)₂]", "spin": "singlet", "shape": "octahedral", "donors": {"carboxyl O of C₂HO₄": 1, "O": 2, "H₂O": 2, "OH": 1}, "the_ligands'_movable_protons_are_on": {"carboxyl O": 1}, "free_energy_above_it_with_no_outer_waters_kJ_per_mol": {"ωB97M-V": 12.6, "PBE0-D3(BJ)": 13.4, "r²SCAN-D4": 11.8, "LC-ωPBE-D3(BJ)": 14.7}}], "B3LYP-D4_harmonic_wavenumbers_cm⁻¹": "63 75 104 134 175 192 198 207 222 247 259 264 294 324 346 352 378 395 478 484 561 588 601 751 784 842 897 938 1000 1221 1355 1568 1584 1732 1770 3697 3741 3773 3824", "B3LYP-D4_atoms_Å": "Mo 0.000 0.000 0.000; O 1.298 -1.626 0.443; C 1.019 -2.390 1.447; O 1.644 -3.369 1.822; C -0.278 -1.928 2.175; O -0.796 -0.852 1.622; O -0.744 -2.501 3.135; O 1.477 0.526 -1.440; O 1.677 0.878 1.299; O -0.706 1.519 0.278; O -0.909 -0.691 -1.242; H 1.560 -0.034 -2.234; H 2.376 0.744 -1.135; H 2.541 0.438 1.360; H 1.842 1.835 1.290", "forms_compared_with_outer_waters": {"about": "Each is from its own search, and as DFT left it. Their free energies are by ωB97M-V and the learned potential's vibrations, and are unsure by about 10 kJ/mol. ", "forms": [{"form": "[MoO₂(C₂O₄)(H₂O)₂]", "spin": "singlet", "shape": "octahedral", "donors": {"carboxyl O of C₂O₄": 2, "H₂O": 2, "O": 2}, "free_energy_kJ_per_mol": 0}, {"form": "[MoO₂(C₂HO₄)(OH)(H₂O)₂]", "spin": "singlet", "shape": "octahedral", "donors": {"carboxyl O of C₂HO₄": 1, "O": 2, "H₂O": 2, "OH": 1}, "the_ligands'_movable_protons_are_on": {"carboxyl O": 1}, "free_energy_kJ_per_mol": 6}, {"form": "[MoO₂(C₂HO₄)(OH)(H₂O)]", "spin": "singlet", "shape": "octahedral", "donors": {"carboxyl O of C₂HO₄": 2, "O": 2, "H₂O": 1, "OH": 1}, "the_ligands'_movable_protons_are_on": {"carboxyl O": 1}, "free_energy_kJ_per_mol": 15}]}, "its_clusters_with_outer_waters": [{"hydrogen_bonds_given_to_the_outer_waters": 4, "hydrogen_bonds_taken_from_them": 5, "ωB97M-V_charge_on_them_e": 0.32, "B3LYP-D4_bonds_to_the_centre_Å": {"carboxyl O of C₂O₄": [2.03, 2.149], "O": [1.699, 1.707], "H₂O": [2.044, 2.2]}, "ωB97M-V_chemical_potential_less_that_with_no_outer_waters_kJ_per_mol": -24.2}], "the_first_cluster's_B3LYP-D4_atoms_Å": "Mo 0.000 0.000 0.000; O 0.465 -2.085 -0.241; C 0.030 -2.924 0.625; O 0.243 -4.132 0.642; C -0.840 -2.237 1.719; O -0.913 -0.942 1.549; O -1.381 -2.853 2.616; O 1.391 0.273 -1.473; O 1.836 -0.246 1.187; O -0.099 1.559 0.688; O -1.273 -0.057 -1.125; H 1.030 0.396 -2.451; H 2.111 0.982 -1.314; H 2.414 -1.062 1.189; H 2.413 0.546 1.406; O 0.603 0.549 -3.843; H 1.254 -0.002 -4.356; H -0.280 0.107 -3.943; O 3.407 -2.384 1.369; H 3.270 -3.068 0.666; H 4.345 -2.145 1.314; O 3.033 2.220 -1.098; H 2.320 2.913 -1.162; H 3.660 2.399 -1.816; O 0.820 3.737 -1.166; H 0.292 3.110 -0.642; H 0.518 3.623 -2.105; O 3.337 1.876 1.647; H 2.663 2.510 1.995; H 3.416 2.106 0.696; O 2.839 -4.191 -0.629; H 2.816 -3.489 -1.316; H 1.908 -4.308 -0.353; O 1.301 5.669 0.732; H 1.148 5.107 -0.063; H 2.202 6.011 0.627; O 3.031 -1.954 -2.354; H 3.945 -1.695 -2.159; H 2.484 -1.272 -1.914; O 0.095 3.270 -3.741; H 0.616 3.768 -4.389; H 0.334 2.325 -3.887; O 2.413 -1.130 -4.941; H 2.726 -1.481 -4.074; H 3.192 -0.723 -5.348; O 1.221 3.453 2.434; H 0.632 2.861 1.929; H 1.260 4.278 1.895; O -1.872 -0.569 -3.826; H -1.888 -1.513 -4.045; H -1.873 -0.536 -2.849"}], "run_times": ["a search by a learned potential (OrbMol-v2, with a cheap continuum), with single points by B3LYP-D4 in C-PCM water in PySCF, 4 runs (3 to 21 atoms): 18 to 421 s each on 8 vCPUs (AMD EPYC).", "relaxation of the likeliest forms by B3LYP-D4 in C-PCM water, in PySCF, 5 runs (13 to 18 atoms): 57 to 746 s each on 8 vCPUs (AMD EPYC, Intel Xeon).", "a search by a learned potential (OrbMol-v2, with a cheap continuum), with single points and forces by B3LYP-D4 in C-PCM water in PySCF (16 atoms): 176 s on 8 vCPUs (AMD EPYC).", "relaxation of the likeliest forms by B3LYP-D4 in C-PCM water, in PySCF, 2 runs (3 to 8 atoms): 17 to 76 s each on 4 vCPUs (AMD EPYC).", "vibrations by B3LYP-D4 in C-PCM water, in PySCF, 4 runs (3 to 10 atoms): 5 to 217 s each on 4 vCPUs (AMD EPYC).", "def2-TZVPD single points in PySCF, in four functionals in SMD water, and in ωB97M-V also in C-PCM and a vacuum, 15 runs (3 to 18 atoms): 11 to 885 s each on 4 vCPUs (AMD EPYC, Intel Xeon).", "vibrations by B3LYP-D4 in C-PCM water, in PySCF, 4 runs (13 to 18 atoms): 215 to 380 s each on 16 vCPUs (AMD EPYC, Intel Xeon).", "a search for forms with more bound waters by a learned potential (OrbMol-v2, with a cheap continuum), with single points by B3LYP-D4 in C-PCM water in PySCF, 2 runs (16 to 18 atoms): 39 to 59 s each on 8 vCPUs (AMD EPYC).", "a search of outer waters by a learned potential (OrbMol-v2, with a cheap continuum), 10 runs (44 to 54 atoms): 594 to 1,218 s each on 32 vCPUs (AMD EPYC, Intel Xeon).", "relaxation with outer waters by B3LYP-D4 in C-PCM water, in PySCF, 17 runs (44 to 54 atoms): 292 to 2,491 s each on 16 vCPUs (AMD EPYC, Intel Xeon).", "a search of outer waters by a learned potential (OrbMol-v2, with a cheap continuum), with a closed-shell stand-in for the centre, 7 runs (46 to 54 atoms): 725 to 1,925 s each on 32 vCPUs (AMD EPYC, Intel Xeon).", "def2-TZVPD single points in PySCF, in three functionals in SMD water, 7 runs (44 to 49 atoms): 649 to 1,210 s each on 16 vCPUs (AMD EPYC, Intel Xeon).", "vibrations with outer waters by B3LYP-D4 in C-PCM water, in PySCF, 9 runs (44 to 51 atoms): 984 to 3,170 s each on 32 vCPUs (AMD EPYC, Intel Xeon).", "a search by a learned potential (OrbMol-v2, with a cheap continuum), with single points and forces by B3LYP-D4 in C-PCM water in PySCF, 2 runs (21 atoms): 566 to 711 s each on 16 vCPUs (AMD EPYC).", "def2-TZVPD single points in PySCF, in three functionals in SMD water, 3 runs (51 to 54 atoms): 748 to 1,158 s each on 32 vCPUs (AMD EPYC, Intel Xeon)."]}